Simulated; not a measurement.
{"film": "amorphous InGaZnO₄", "defect": "one added H", "method": "Plane-wave PAW DFT in VASP 6.6.1, with the potentials In_d, Ga_d_GW, Zn, O and H, at 450 eV, in a periodic amorphous cell of about 72 metal atoms, made self-consistent at the one k-point (¼, ¼, ¼). Each run begins with a rough one in PBEsol, which in a charged cell gives a BRMIX warning, as it starts from neutral atoms. Every run is a single point at a structure that r²SCAN relaxed in our DFT code, in a cell that a learned potential had quenched. A defect's structure is a minimum from a search about one site. It needn't be the lowest there, nor its charge the stable one. The cell has one defect for about 100 O, and a uniform background cancels any charge. Its O are matched to the perfect film's by the least movement, which also names any vacant site, and a distance from the defect is from the nearest of that site and its H. r²SCAN and LAK are meta-GGAs, and HSE06 is a screened hybrid. A quadrupole coupling, as NMR sees it, is C_Q = eQV_zz/h, where V_zz is the largest principal value in size of the electric field gradient at the nucleus, with the atoms at rest and no spin. η is that tensor's asymmetry, from 0 to 1, and near 1 the sign of C_Q means little. Q is 2.85783 for ²H, −25.58 for ¹⁷O, 772 for ¹¹⁵In, 107 for ⁷¹Ga and 122 for ⁶⁷Zn, in mb (Pyykkö, Mol. Phys. 116, 1328, 2018), the last good to 8%. The cores are frozen, so their polarisation is left out. The atoms described are any H, any hydroxyl's O, the nearest metal to any H on metal and, where electrons are trapped, the nearby metal or pair of metals whose spheres gain most s electrons in r²SCAN. Beside an H, those must also match the metals that hold the electrons in our DFT code. If that leaves no O or no metal, the most changed one is added, which is that within 4 Å whose 1s level the defect moves most, up or down. In, Ga and Zn count as bonded to O within 2.65, 2.35 and 2.5 Å, and to H within 2.45, 2.2 and 2.25, and H to O within 1.3.", "film's_making": "The film is modelled by 8 cubic, periodic and stoichiometric cells of 168 atoms, with no surface and no hydrogen of their own. A learned potential cooled each from a melt, at 10 K/ps from 1,900 to 700 K, at no pressure. r²SCAN relaxed the cells to zero pressure, though a cube keeps a shear stress of about 1 GPa, and aged them: it put a vacancy (neutral, and +2) or a proton at each O, or a hydride beside each metal atom, relaxed, undid that and relaxed again, and kept any form that was over 0.04 eV lower with no O–O or metal–metal bond. A wider search can still find lower ones. A sputtered or ALD film isn't made so, and its structure may differ.", "known_errors": "Against PySCF's r²SCAN with all electrons in 11 small molecules, the gradients at In, Ga and Zn were on average 10 to 12% too small with the usual potentials, and 2 to 4% with semicore ones, which free the next s and p shells. With either they were about 4% too small at O, and 3% too large at H. In four cells of amorphous InGaZnO₄, semicore potentials raised In's by 10%, Ga's by 9% and Zn's by 4%. No value here is corrected for that. In five defects' cells with the usual potentials, a cutoff of 600 eV or four k-points moved an element's in r²SCAN by under 1% on average. No larger cell was tried, and no second code has repeated a film.", "lab_check": "Against seven measured couplings of Zn, Ga and O in crystalline oxides and hydroxides, r²SCAN's median miss was 20%, which misses our bar of 15%, LAK's 20% and HSE06's 18%. r²SCAN's were 20 to 26% too small at three Ga, 43% at the one Zn, and up to 17% too large at three O. With semicore potentials, which we tried afterwards, its median miss was 18%. We found none at In or H, or in a film.", "series": "Quadrupole couplings: added H atoms in amorphous InGaZnO₄", "cell": {"name": "cell 6, site 149", "atoms_with_no_defect": "In24 Ga24 Zn24 O96", "side_Å": 12.75, "film's_density_g/cm³": 5.84}, "charge": "−1", "hydrogen_is": "H on metal", "atoms_within_4_Å_of_the_defect_or_described_below,_by_their_numbers_in_this_cell,_xyz_in_Å": "H 168: 0.00 0.00 0.00; Ga 40: -1.20 -0.56 0.85; O 72: 2.04 0.84 -0.92; In 13: -0.14 1.41 -2.04; O 88: -2.15 0.54 -1.28; O 141: -0.94 0.90 2.25; O 147: 0.12 -0.65 -2.56; O 100: -0.20 -1.89 1.90; O 143: -1.53 -2.21 -0.20; In 15: 1.97 -1.15 -1.64; O 80: 0.01 2.91 -0.54; In 18: 0.13 2.61 1.60; Ga 47: 0.04 -3.16 0.35; In 1: -1.85 -1.51 -2.13; O 122: 1.72 -2.70 -0.25; Zn 50: 0.04 -0.44 3.21; O 136: -2.99 -0.34 1.38; In 19: 3.37 1.20 0.63; O 149: 2.15 2.10 2.11; Zn 62: -3.77 0.89 -0.13", "about_this_form": ["This form came from a search for H on metal, which usually isn't the lowest at this charge: in r²SCAN a hydroxyl beside a metal–metal bond is often lower."], "nuclei": [{"nucleus": "²H of atom 168", "is": "an H on metal", "neighbours_(and_how_many_O_each_metal_has)": "Ga at 1.57 Å (4 O); nearest O at 2.39 and 2.56 Å", "C_Q_MHz": {"r²SCAN": 0.071, "LAK": 0.074, "HSE06": 0.071}, "η": {"r²SCAN": 0.02, "LAK": 0.01, "HSE06": 0.02}}, {"nucleus": "¹⁷O of atom 88", "is": "the most changed O within 4 Å", "neighbours_(and_how_many_O_each_metal_has)": "Zn at 2.02 Å (5 O), In at 2.22 Å (6 O), In at 2.24 Å (6 O), In at 2.32 Å (6 O)", "from_the_defect_Å": 2.56, "in_the_perfect_film": "Ga at 1.96 Å (5 O), Zn at 2.09 Å (5 O), In at 2.36 Å (6 O), In at 2.40 Å (6 O)", "moved_from_there_Å": 0.61, "in_the_perfect_film_in_r²SCAN": {"C_Q_MHz": 2.86, "η": 0.23}, "C_Q_MHz": {"r²SCAN": -1.7, "LAK": -1.66, "HSE06": -1.72}, "η": {"r²SCAN": 0.78, "LAK": 0.8, "HSE06": 0.77}}, {"nucleus": "⁷¹Ga of atom 40", "is": "the nearest metal to an H on metal", "neighbours": "O at 1.89, 1.97, 1.98 and 2.04 Å; H at 1.57 Å; nearest metal Zn at 2.67 Å", "from_the_defect_Å": 1.57, "in_the_perfect_film": "O at 1.86, 1.95, 1.95, 1.96 and 1.96 Å; nearest metal Zn at 2.73 Å", "moved_from_there_Å": 0.24, "in_the_perfect_film_in_r²SCAN": {"C_Q_MHz": 11.3, "η": 0.26}, "C_Q_MHz": {"r²SCAN": -27.6, "LAK": -27.9, "HSE06": -28.2}, "η": {"r²SCAN": 0.55, "LAK": 0.55, "HSE06": 0.53}}], "other_atoms_within_4_Å": {"columns": "the atom (and its neighbours), its distance from the defect in Å, C_Q in MHz in the perfect film in r²SCAN, the same here in r²SCAN, LAK and HSE06, and η here in r²SCAN", "rows": ["O 72 (In3Zn) 2.39 -2.98 -2.69 -2.48 -2.89 0.51", "In 13 (6 O) 2.49 -203 -208 -208 -217 0.48", "O 141 (InGaZn2) 2.60 -0.96 -1.94 -1.86 -2.01 0.96", "O 147 (In3Ga) 2.65 2.01 2.04 1.88 2.19 0.47", "O 100 (Ga2Zn2) 2.69 4.00 4.00 3.65 4.25 0.47", "O 143 (InGa2Zn) 2.70 1.11 -1.84 -1.76 -1.95 0.99", "In 15 (6 O) 2.81 139 171 169 178 0.24", "O 80 (In2GaZn) 2.96 -3.05 -3.19 -2.98 -3.40 0.25", "In 18 (6 O) 3.07 -167 184 183 194 0.77", "Ga 47 (5 O) 3.18 -8.2 -6.2 -6.4 -6.5 0.78", "In 1 (6 O) 3.20 168 -137 -136 -144 0.36", "O 122 (In2Ga2) 3.22 3.35 3.74 3.50 3.87 0.77", "Zn 50 (4 O) 3.24 -21.5 -19.1 19.4 -20.0 0.99", "O 136 (Ga2Zn2) 3.32 -2.81 -3.45 -3.33 -3.62 0.42", "In 19 (5 O) 3.63 -109 -100 -98 -106 0.81", "O 149 (In3Ga) 3.67 1.46 1.61 1.46 1.74 0.82", "Zn 62 (5 O) 3.88 9.8 15.7 16.0 15.7 0.05"]}, "run_times": ["r²SCAN ground state, with core levels and field gradients, in VASP, 2 runs (168 to 169 atoms): 497 to 632 s each on 16 vCPUs (AMD EPYC, Intel Xeon).", "LAK ground state, with core levels and field gradients, in VASP (169 atoms): 537 s on 16 vCPUs (Intel Xeon).", "HSE06 ground state, with core levels and field gradients, in VASP (169 atoms): 3,799 s on 16 vCPUs (AMD EPYC)."]}